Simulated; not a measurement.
{"step": "MoCl4* → MoCl3* + Cl*", "face": "Mo₃Si(110)", "about": "Part of a network of reactions for the thermal atomic layer deposition of Mo3Si on itself. The slab was cut from the crystal at rev-vdW-DF2's lattice (a = 4.891 Å), and is 6.7 Å thick, with its lowest 44% of atoms held and Si outermost. In rev-vdW-DF2 it had the lowest surface energy of 15 endings of 5 low-index faces that aren't polar, each in its smallest cell, at chemical potentials midway between those of the film's equilibria with its two neighbouring solids. In rev-vdW-DF2's tests of this slab with Cl, CO and an adatom, a finer k-mesh than the energies' moved an energy of adsorption by up to 0.008 eV (0.5%), a wider cell (where the site was the same) by 0.005 eV (0.3%), and more held layers by 0.05 eV (3.1%), where the percentages are of those energies' mean size.", "method": "Plane-wave PAW DFT in our DFT code. rev-vdW-DF2 made the structures and vibrations, from starts that learned potentials proposed, and r²SCAN+rVV10, optB88-vdW and RPBE are single points on those structures. optB88-vdW is close kin to rev-vdW-DF2, so their agreement shows little, and RPBE has no dispersion, so it binds large fragments too weakly. A star marks what is adsorbed. Each fragment is alone in its cell on a clean face, where a film that grows is crowded and rough. Energies are electronic, with no zero-point energy unless they say so. The slab is Mo48Si24, with its lowest 32 atoms held, in a cell of 1.35 nm² by 22.5 Å, with a dipole correction. Its k-mesh is 2×2 shifted for structures and 3×3 shifted for energies, which are extrapolated from a Gaussian smearing of 0.2 eV. Each energy had a search for lower electronic states. rev-vdW-DF2's also tested for a magnet, and the other methods have spin only where it found one. Wavenumbers are with the slab held still, so by the reduced mass the stretch of a bond to one of its atoms is too low, by up to about half where that atom is much the lighter. Reactants and products are each at their lowest found, and apart, from runs that aren't among those timed here. For a metal complex that any cycle doses, a whole silane, H2, O2, O3 and N2O, that is only among the forms in which it lands from the gas. Free molecules and solids were relaxed in rev-vdW-DF2 too, in cells and meshes of their own, and each method has one cutoff for them and the slab. Atoms count as bonded within 1.22 times the sum of their covalent radii plus 0.1 Å, and hollows of different stacking aren't told apart.", "search": "The learned potential PET-MAD began 18 scans and 40 guesses with the bonds half made, and refined the lowest, which it also tried at 24 other places. Another learned potential climbed from 32 copies of the lowest tops. DFT tried 4 of the lowest paths, and a lower one may exist. Moves between sites and conformers are taken to be faster than the step. One calculator jumped between all these structures, which is the likely cause of any warning on its trajectory's energy.", "known_errors": ["Against 15 barriers of small molecules on Ru, Rh, Ir and NiAl, derived from measurements (three are those of functionals that match molecular beams, one of them RPBE), the mean absolute error was 0.41 eV (46% of the mean size) in rev-vdW-DF2, 0.50 (55%) in r²SCAN+rVV10, 0.35 (39%) in optB88-vdW and 0.16 (18%) in RPBE. On average rev-vdW-DF2 put the 7 from the gas 0.56 eV (77%) too low, the 5 splittings on the surface 0.29 eV (31%) too low and the 3 recombinations 0.28 eV (22%) too high. In rev-vdW-DF2, 29 differences between them of over 0.2 eV (0.87 on average) were 58% off, and 86% had the right sign. So rev-vdW-DF2 missed our pass mark (0.2 eV and 25%, with differences under 50% off and 85% right in sign). RPBE met it. Trends between faces are barely tested. No measured case had a halogen, a precursor or a large ligand, or was on Mo or a silicide.", "In all 26 whole reactions that were checked against tabulated enthalpies (of metal halides, carbonyls and RuO₄), all four methods put the way from the gaseous precursor to the film too far uphill, by a mean 1.6 to 1.9 eV a molecule (47% to 57% of the mean size). Their spread doesn't show this error, and how it's shared among the steps is unknown.", "A random 162 steps were searched again on PET-MAD alone, about three times as hard and from another seed. In rev-vdW-DF2 its top was over 0.1 eV lower (about 14% of a typical barrier) in 24, and that much higher in 11. Only 10 of the lower ones were converged saddles that lead to the products, and those were at most 0.5 eV lower.", "As a test of the program alone, VASP made r²SCAN+rVV10 single points on the same structures for 1099 steps of smaller fragments without spin. Its barriers differed from our DFT code's by a mean 0.004 eV (0.6% of their mean size), and by at most 0.03."], "outcome": "The top is a saddle that was converged on DFT's forces, with a negative curvature along its mode. DFT relaxations from its two sides gave the structures before and after it. Those could stop at 0.05 eV/Å, so either may be a shelf and no true minimum.", "top_above_the_reactants_eV": {"rev-vdW-DF2": 0.12, "r²SCAN+rVV10": 0.12, "optB88-vdW": 0.17, "RPBE": 0.19, "range": "0.07 eV, 47% of their mean size (0.05 eV without RPBE)"}, "top_above_the_free_molecule_eV": {"rev-vdW-DF2": -3.16, "r²SCAN+rVV10": -2.86, "optB88-vdW": -3.04, "RPBE": -1.25, "range": "1.91 eV, 74% of their mean size (0.30 eV without RPBE)", "signs": "agree"}, "reaction_energy_eV": {"rev-vdW-DF2": -0.46, "r²SCAN+rVV10": -0.47, "optB88-vdW": -0.4, "RPBE": -0.43, "range": "0.07 eV, 16% of their mean size (0.07 eV without RPBE)", "signs": "agree"}, "rates": {"about": "By transition-state theory, at kT/h over the highest in free energy of the top and the two sides, with no tunnelling, diffusion or count of equivalent paths. Where two fragments meet, a constant is per site, and is to be multiplied by both coverages. The adsorbate's atoms vibrate harmonically on a rigid slab, with imaginary modes and those under 50 cm⁻¹ raised to that, which understates the entropy of what is loosely bound.", "°C": [200, 300, 400], "forward": {"rev-vdW-DF2_zero_point_change_to_the_top_eV": -0.01, "rev-vdW-DF2_prefactor_over_the_top_at_300_°C_per_s": "7.1e+12", "log10_rate_constant_per_s": {"rev-vdW-DF2": [11.7, 11.9, 12.1], "r²SCAN+rVV10": [11.7, 11.9, 12.1], "optB88-vdW": [11.1, 11.4, 11.7], "RPBE": [10.9, 11.3, 11.5], "range": [0.8, 0.6, 0.6], "range_without_RPBE": [0.6, 0.5, 0.4]}}, "backward": {"rev-vdW-DF2_zero_point_change_to_the_top_eV": 0.0, "rev-vdW-DF2_prefactor_over_the_top_at_300_°C_per_s": "1.9e+12", "log10_rate_constant_per_s": {"rev-vdW-DF2": [6.2, 7.2, 8.0], "r²SCAN+rVV10": [6.1, 7.2, 7.9], "optB88-vdW": [6.2, 7.2, 8.0], "RPBE": [5.6, 6.8, 7.6], "range": [0.6, 0.4, 0.4], "range_without_RPBE": [0.1, 0.0, 0.1]}}, "from_the_gas": {"about": "Of an ideal gas that is trapped at every collision, and then either leaves or takes this step, on 15 sites a nm².", "collisions_per_site_and_s_at_10_Pa": [5200.0, 4800.0, 4400.0], "log10_chance_per_collision": {"rev-vdW-DF2": [0.0, 0.0, 0.0], "r²SCAN+rVV10": [0.0, 0.0, 0.0], "optB88-vdW": [0.0, 0.0, 0.0], "RPBE": [0.0, 0.0, 0.0], "range": [0.0, 0.0, 0.0], "range_without_RPBE": [0.0, 0.0, 0.0]}}}, "in_rev-vdW-DF2": {"apart": {"MoCl4*": "Mo to 3 Mo and 1 Si; Cl to 1 Si (×2); Cl to 1 Mo (×2)", "MoCl3*": "Mo to 4 Mo and 2 Si; Cl to 1 Mo (×2); Cl to 1 Si", "Cl*": "Cl to 1 Mo and 1 Si"}, "along_the_path": {"before": {"eV_against_the_top_on_the_structures_mesh": -0.04, "parting_Mo1–Cl2_Å": 2.54, "bonded": "Mo to 3 Mo and 2 Si; Cl to 1 Si; Cl to 1 Mo (×2)"}, "top": {"eV_against_the_top_on_the_structures_mesh": 0.0, "parting_Mo1–Cl2_Å": 2.88, "bonded": "Mo to 4 Mo and 2 Si; Cl to 1 Si (×2); Cl to 1 Mo (×2)"}, "after": {"eV_against_the_top_on_the_structures_mesh": -0.47, "parting_Mo1–Cl2_Å": 3.96, "bonded": "Mo to 4 Mo and 2 Si; Cl to 1 Mo and 1 Si; Cl to 1 Mo (×2); Cl to 1 Si"}}, "at_the_top": {"bonds_to_the_slab_Å": {"Mo1–Si(s)": [2.42, 2.6], "Mo1–Mo(s)": [2.64, 2.87, 3.24, 3.31], "Cl2–Si(s)": [2.23], "Cl3–Mo(s)": [2.5], "Cl4–Mo(s)": [2.5], "Cl5–Si(s)": [2.48]}, "own_bonds_Å": {"Mo1–Cl2": 2.88, "Mo1–Cl3": 2.43, "Mo1–Cl4": 2.48, "Mo1–Cl5": 2.54}, "bader_charge_e": -1.46, "bader_charges_e": {"Mo1": 0.81, "Cl2": -0.65, "Cl3": -0.53, "Cl4": -0.53, "Cl5": -0.56}, "work_function_eV": {"clean": 4.7, "with_it": 5.29}, "d_band_centre_of_the_bonded_atoms_when_clean_eV": -0.34, "largest_move_of_a_slab_atom_Å": 0.22, "wavenumbers_cm-1": "43i 51 62 71 110 113 149 156 176 214 219 232 247 256 288", "structure_Å": "Mo1 0.00 0.00 1.04; Cl2 -2.58 -0.03 2.33; Cl3 -0.14 -2.23 2.02; Cl4 -0.31 2.30 1.90; Cl5 2.12 0.19 2.44; Mo(s) -0.27 0.29 -1.57; Mo(s) 1.73 -1.12 -1.45; Mo(s) 0.15 2.94 -0.47; Mo(s) -0.65 -2.38 -0.43; Si(s) 1.98 1.04 0.11; Si(s) -2.40 -0.46 0.15"}}, "doubts": ["Some of these results are doubtful; see the notes after them."], "notes_on_the_results": {"doubts": ["On PET-MAD the molecule broke as it landed in 41 of 112 tries, so it probably also has a faster way to split than this one."]}, "run_times": ["a search for a fragment's poses with the learned potential PET-MAD (77 atoms): 916 s on 16 vCPUs (AMD EPYC).", "a search for a step's saddles with the learned potential PET-MAD (77 atoms): 962 s on 16 vCPUs (AMD EPYC).", "rev-vdW-DF2 search for a saddle and its ends in our DFT code, with the learned potential PET-MAD choosing the steps, 2 runs (77 atoms): 469 to 1,139 s each on 16 vCPUs (AMD EPYC).", "rev-vdW-DF2 relaxation of a slab in our DFT code (72 atoms): 31 s on 16 vCPUs (AMD EPYC).", "rev-vdW-DF2 single point on a slab in our DFT code, with a search for lower electronic states, 3 runs (72 to 77 atoms): 19 to 398 s each on 16 vCPUs (AMD EPYC).", "r²SCAN+rVV10 single point on a slab in our DFT code, with a search for lower electronic states, 2 runs (72 to 77 atoms): 95 to 183 s each on 16 vCPUs (AMD EPYC).", "optB88-vdW single point on a slab in our DFT code, with a search for lower electronic states, 2 runs (72 to 77 atoms): 30 to 56 s each on 16 vCPUs (AMD EPYC).", "RPBE single point on a slab in our DFT code, with a search for lower electronic states, 2 runs (72 to 77 atoms): 39 to 51 s each on 16 vCPUs (AMD EPYC).", "searches for saddles and their ends with a learned potential, and not DFT (77 atoms): 28 s on one shared H100.", "rev-vdW-DF2 force constants of an adsorbate by finite differences in our DFT code (77 atoms): 555 s on 16 vCPUs (AMD EPYC)."]}